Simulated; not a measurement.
{"formula": "MgZrHg2", "space_group": "P4/mmm", "property": "orbital make-up of the electronic states", "method": {"name": "r²SCAN, with Löwdin's projections of the states", "program": "our DFT code", "known_error": "In our tests on 61 crystals, our DFT code and VASP agreed within 0.05 eV on a centre and 1 point on a share nine times in ten, but another choice of orbitals often changes a share by 10 to 60% of itself, and typically moves a centre by 0.1 eV, or by 0.3 for an early metal's d and 0.7 for a metal's p."}, "notes": ["Our DFT code projects the states on free atoms' orbitals, made orthogonal by Löwdin's method, and our own script averages over energy, so counts and shares are approximate.", "A shell's centre is the mean energy of the middle 80% of its filled states, over all its element's atoms, and its marks are the means around their 10% and 90% points. Its count includes its share of the bonds, so a formally empty shell has one too.", "Energies are from the Fermi level, and states are counted down to −17 eV. A shell may have gaps between its marks, so its centre is a mean and needn't be a level. Weight in a distant band can pull a mark far out, and the centre too.", "Densities of states are of both spins, and are converged to about 5%, except beside narrow peaks and in dips. Those at the Fermi level are averaged over about 0.1 eV, so beside a steep edge they take in its tail.", "The rest of the states lies in shells that aren't named, such as most elements' outer s, or in no orbital, as between the atoms. Most metals' empty p shells aren't projected on, so their neighbours' counts and shares take in part of that weight.", "These states are calculated without spin–orbit coupling, which would split Hg 5d."], "values": {"filled_shells": {"Zr 4d": {"electrons_per_atom": 3.5, "centre_eV": -1.6, "lower_mark_eV": -6.1, "upper_mark_eV": -0.2}, "Hg 5d": {"electrons_per_atom": 9.9, "centre_eV": -7.94, "lower_mark_eV": -8.4, "upper_mark_eV": -7.3}}, "states_at_the_fermi_level_per_eV_per_atom": 0.53, "mean_states_per_eV_per_atom_in_ranges_from_the_fermi_level": {"−1.5 to 0 eV": 0.6, "−0.3 to 0 eV": 0.61, "0 to 0.3 eV": 0.45, "0 to 1.5 eV": 0.37}, "shares_at_the_fermi_level_percent": {"Zr 4d": 64, "Hg 5d": 2, "the rest": 34}, "states_at_the_fermi_level_per_eV_per_atom_of_its_element": {"Zr 4d": 1.36, "Hg 5d": 0.025}}, "structure": {"cell": {"a": 3.278, "c": 7.68}, "sites": [["Mg", "1a", 0, 0, 0], ["Zr", "1b", 0, 0, 0.5], ["Hg", "2h", 0.5, 0.5, 0.2401]], "relaxed_in": "r²SCAN", "starting_structure": "a calculated one from the Alexandria database"}, "ground_state": {"method": "r²SCAN", "program": "our DFT code", "energy_above_hull_meV_per_atom": 0, "magnetic_order": "none"}, "notes_on_the_results": {"notes": ["Within 1.5 eV of the Fermi level the density of states, per eV and atom and averaged over about 0.1 eV, is highest (0.69) at −0.40 eV. It stays above half of that from −2.28 to +0.78 eV, which reaches beyond those 1.5 eV. Within 1.5 eV of the Fermi level it is lowest (0.25) at +1.10 eV."]}, "run_times": {"this_property": ["Our DFT code, r²SCAN single point with density of states (4 atoms, 605 k-points, 3,600-point k-mesh for the density of states): 11 s on 4 vCPUs (AMD EPYC)."]}}